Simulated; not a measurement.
{"formula": "La2MgRh3Sb4", "space_group": "P-4m2", "property": "electric field gradients and quadrupole couplings", "method": {"name": "r²SCAN", "program": "dft", "known_error": "In our tests on 74 crystals, 83 quadrupole couplings of various elements lay typically 10% from the measured ones, and within 25% four times in five, though small ones can be far off."}, "notes": ["The gradients are for atoms at rest. Vzz is the tensor's principal value of largest size. A coupling is the size of eQVzz/h, for the isotope's tabulated quadrupole moment Q (Stone, IAEA, INDC(NDS)-0833, 2021). A site's number counts its element's sites in the structure's order.", "Spin–orbit coupling is left out, which can move the gradients at and beside Sb. In our tests it moved some heavy elements' by next to nothing, and Bi's in Bi₂Se₃ by over half."], "caution": "Some of these results are doubtful; see the notes after them.", "structure": {"cell": {"a": 4.559, "c": 10.922}, "sites": [["La", "2g", 0, 0.5, 0.2597], ["Mg", "1a", 0, 0, 0], ["Rh", "1b", 0.5, 0.5, 0], ["Rh", "2g", 0, 0.5, 0.6163], ["Sb", "1c", 0.5, 0.5, 0.5], ["Sb", "1d", 0, 0, 0.5], ["Sb", "2g", 0, 0.5, 0.856]], "relaxed_in": "r²SCAN", "starting_structure": "a calculated one from the Alexandria database"}, "values": {"sites": {"La": {"Vzz_1e21_V_per_m2": 3.27, "asymmetry": 0.44, "isotope": "139La", "quadrupole_coupling_size_MHz": 16.3, "highest_NQR_line_MHz": 3.42}, "Mg": {"Vzz_1e21_V_per_m2": -0.3, "asymmetry": 0.0, "isotope": "25Mg", "quadrupole_coupling_size_MHz": 1.46, "highest_NQR_line_MHz": 0.438}, "Rh1": {"Vzz_1e21_V_per_m2": -0.88, "asymmetry": 0.0}, "Rh2": {"Vzz_1e21_V_per_m2": -3.94, "asymmetry": 0.29}, "Sb1": {"Vzz_1e21_V_per_m2": -16.0, "asymmetry": 0.0, "Vzz_axis": "along c", "isotope": "121Sb", "quadrupole_coupling_size_MHz": 211, "highest_NQR_line_MHz": 63.2}, "Sb2": {"Vzz_1e21_V_per_m2": -15.7, "asymmetry": 0.0, "Vzz_axis": "along c", "isotope": "121Sb", "quadrupole_coupling_size_MHz": 207, "highest_NQR_line_MHz": 62.0}, "Sb3": {"Vzz_1e21_V_per_m2": -3.3, "asymmetry": 0.48, "Vzz_axis": "at right angles to c", "isotope": "121Sb", "quadrupole_coupling_size_MHz": 43.3, "highest_NQR_line_MHz": 12.5}}}, "ground_state": {"method": "r²SCAN", "program": "dft", "energy_above_hull_meV_per_atom": 69, "magnetic_order": "none"}, "notes_on_the_results": {"notes": ["By Löwdin's projections, Sb1's p orbital along the axis of Vzz holds 1.25 electrons, and the two across it 1.04 each on average; Sb2's p orbital along the axis of Vzz holds 1.24 electrons, and the two across it 1.05 each on average; Sb3's p orbital along the axis of Vzz holds 1.38 electrons, and the two across it 1.27 each on average. These counts move charge from anions to cations, so they compare only between sites with like neighbours, and to about 0.03 electron. In our tests such counts followed large changes of a gradient, but not always those of about 10%.", "At La, Mg, Rh1 and Rh2, a coarser mesh of k-points may change the gradient by up to a quarter, or by 0.04 × 10²¹ V/m² where it is small."]}, "run_times": {"this_property": ["r²SCAN single point with electric field gradients (10 atoms, 1,690 k-points): 34 s on 16 vCPUs (AMD EPYC).", "r²SCAN single point with electric field gradients (10 atoms, 784 k-points): 55 s on 4 vCPUs (AMD EPYC).", "r²SCAN single point (10 atoms, 384 k-points): 44 s on 4 vCPUs (AMD EPYC).", "Together these used 16 vCPU-minutes."]}}